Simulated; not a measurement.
{"formula": "AgZn3InS5", "space_group": "P1", "property": "point defect", "of": {"defect": "Mn on Zn's site", "site": ["Zn", "1a", 0.4951, 0.9396, 0.7926]}, "method": {"name": "r²SCAN supercell at one k-point, searched from several starting structures in PBEsol, corrected for its size, and set against HSE06's band edges", "program": "VASP 6.6.1, with our DFT code for the band edges and the permittivity, and pydefect 0.10.1 for the correction", "known_error": "Twenty-nine levels of Ti to Cu, nearly all in tetrahedral semiconductors, were 0.2 eV from measured ones on average, but both in gaps of over 3.5 eV were 0.8 too high; formation energies were 0.5 eV off for Schottky and Frenkel pairs, nearly all in halides, and a like calculation of neutral oxygen vacancies was 0.8 eV off."}, "notes": ["Where Mn has a partly filled d or f shell, its levels are less sure, since r²SCAN misplaces such a shell.", "The remaining notes are on the crystal's structure and ground state.", "r²SCAN puts Cu's and Ag's filled d levels too high, so such a compound's gap is typically 0.6 to 1.1 eV too narrow, and can close."], "caution": "Some of these results are doubtful; see the notes after them.", "values": {"host_band_gap_eV": 2.41, "stable_charges": [1, 0], "transition_levels": [{"charges": "+1/0", "above_valence_band_eV": 0.35, "below_conduction_band_eV": 2.06}], "formation_energy_with_fermi_level_at_valence_band_top_eV": {"+1": -0.31, "0": 0.04}, "formation_energy_with_fermi_level_in_mid_gap_eV": 0.04, "growth_for_these_energies": {"favours_the_defect": "most", "chemical_potentials_from_elements_at_0_K_eV": {"Mn": -2.14, "Zn": -1.86}, "in_equilibrium_with": ["the phases into which the crystal would decompose, in its place", "solid ZnS from the Materials Project", "solid MnS from the Materials Project"]}, "unpaired_electrons": {"+1": 4, "0": 5}, "capture_of_a_carrier": {"charge_before": 1, "captures": "electron", "zero_phonon_line_eV": 2.06, "relaxation_energy_eV": 0.17, "mean_phonon_energy_meV": 34, "huang_rhys_factor": null, "classical_barrier_to_nonradiative_capture_eV": null, "emission_peak_if_radiative_eV": 1.88, "emission_width_at_300_K_eV": 0.24}}, "structure": {"cell": {"a": 6.433, "b": 6.788, "c": 10.397, "alpha": 70.84, "beta": 89.95, "gamma": 89.91}, "sites": [["Ag", "1a", 0, 0, 0], ["Ag", "1a", 0.498, 0.5224, 0.6046], ["Zn", "1a", 0.0013, 0.1942, 0.5921], ["Zn", "1a", 0.4951, 0.9396, 0.7926], ["Zn", "1a", 0.4966, 0.3366, 0.0077], ["Zn", "1a", 0.496, 0.1272, 0.4069], ["Zn", "1a", 0.9893, 0.3921, 0.2111], ["Zn", "1a", 0.9945, 0.8012, 0.4052], ["In", "1a", 0.4966, 0.7371, 0.1987], ["In", "1a", 0.9962, 0.603, 0.803], ["S", "1a", 0.3585, 0.8151, 0.3969], ["S", "1a", 0.3602, 0.1768, 0.5982], ["S", "1a", 0.3605, 0.3867, 0.2072], ["S", "1a", 0.3802, 0.6019, 0.8181], ["S", "1a", 0.3932, 0.0177, 0.9891], ["S", "1a", 0.8579, 0.9498, 0.785], ["S", "1a", 0.8591, 0.3456, 0.0143], ["S", "1a", 0.8622, 0.1266, 0.4004], ["S", "1a", 0.8807, 0.7168, 0.2165], ["S", "1a", 0.8926, 0.5239, 0.596]], "relaxed_in": "r²SCAN", "starting_structure": "a calculated one from the Materials Project"}, "ground_state": {"method": "r²SCAN", "program": "our DFT code", "energy_above_hull_meV_per_atom": 15, "magnetic_order": "none"}, "notes_on_the_results": {"notes": ["Charges from +3 to −1 were calculated, in a supercell of 80 atoms whose images lie 12.2 Å apart. There, at one mean-value k-point, away from Γ, VASP relaxed 26 defect structures with PBEsol, and then, with r²SCAN, the best at each charge that the defect held. A relaxation stops, often at its first step in the second functional, once it is predicted to gain under 4 meV more in the first or 8 meV in the second, and that gain is counted. One that runs out of steps may have up to 50 meV left. The size correction (after Kumagai and Oba) uses a static permittivity of 8.7 to 9.1 by axis. Of three sites it is on the one that is lowest at a charge of +3, by 0.20 and 0.34 eV in PBEsol. Its other charges were started only there, and on another site its levels may differ. Of the six sites that Zn has, only three were calculated.", "Aligned by the mean electrostatic potential, HSE06's valence-band top lies 0.48 eV below r²SCAN's, and its conduction-band bottom 0.19 eV above r²SCAN's, whose gap is 1.74 eV with the supercell's settings. Unless it is said below, a deep level stays put while those edges move, so its depth changes by that edge's shift.", "At a charge of +1, with four unpaired electrons and 90% of the atoms' spin on one Mn, it has 4 S at 2.33 to 2.38 Å, where Zn had 4 S at 2.30 to 2.36 Å. At a charge of 0, with five unpaired electrons and 96% of the atoms' spin on one Mn, it has 4 S at 2.38 to 2.42 Å, where Zn had 4 S at 2.30 to 2.36 Å.", "These energies put the crystal 15 meV per atom above its competing phases of other formulas, which is within the functional's error, so it is taken as level with them, which narrows the chemical potentials' range or fixes them.", "At a charge of +1 the defect can capture an electron from the conduction-band bottom, which frees 2.06 eV. The atoms then move, by 1.6 amu^½ Å in mass-weighted distance, and give 0.17 eV to phonons, so the emission peaks at 1.88 eV. Of that relaxation, 0.08 eV is the correction for the cell's size, mostly for the ions' polarisation beyond it. The motion and its forces are only those within the cell. By the forces that set off that motion, the phonons' mean energy is 34 meV. That makes the band 0.18 eV wide at half its height in the cold, and 0.24 eV at 300 K. The classical barrier to capture and the Huang–Rhys factor are too sensitive to the small forces that were left on the initial structure to be given. Any error in HSE06's gap passes into these energies. Stiff modes rule the phonons' mean energy, so a Huang–Rhys factor made from it would be a lower bound. This isn't the light of a transition within Mn's own d or f shells, which wasn't calculated. In our tests in GaN, this method's emission peaks were 0.15 to 0.9 eV too low.", "These numbers aren't settled, and are only for information. With the Fermi level at the valence-band top, the formation energy came out at 0.18 eV at a charge of +2.", "With the Fermi level at the valence-band top, the formation energy is 4.93 eV at a charge of −1. By these runs that charge is never stable, and in a larger cell the defect may not keep it.", "Elemental Mn is taken as antiferromagnetic, body-centred cubic δ-Mn. That came out below α-Mn, the real form at room temperature, in the collinear magnetic orders that we calculated. With the Fermi level less than 0.31 eV above the valence-band top its energy is below zero, so it would form until it had pushed the Fermi level back.", "The level (+1/0) lies inside r²SCAN's own valence band, and would leave the gap if it moved with that edge to HSE06's. Only the nearest neighbours are listed, so longer bonds may be left out. HSE06 often makes so wide a gap too narrow, by a few tenths of an eV or, in the widest, by over 2 eV, so levels may lie further from one edge or both than is given, and one just inside the true gap may be missed. The edges' error also passes into the formation energies of charged states, and of those with a shallow or localised carrier."]}, "run_times": {"this_property": ["Our DFT code, r²SCAN single point (20 atoms, 24 k-points): 15 s on 4 vCPUs (AMD EPYC).", "Our DFT code, HSE06 single point (20 atoms, 24 k-points): 79 s on 32 vCPUs (AMD EPYC).", "Our DFT code, r²SCAN single point with band energies (20 atoms, 54 k-points, bands at 4 k-points): 31 s on 4 vCPUs (AMD EPYC).", "Our DFT code, r²SCAN DFPT Γ-point phonons, permittivity and Born charges with their ground state (20 atoms, 36 k-points, further k-points of its own for the field's response): 11 s on one H100 GPU.", "pydefect, finite-size charge corrections, 29 runs: 1 to 4 s each on 4 vCPUs, summing to 60 s.", "Its runs, timed or not, include those on the perfect crystal, and any on an element, but not those behind its hull of competing phases."]}}